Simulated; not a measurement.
{"formula": "Sr3Ti2O7", "space_group": "I4/mmm", "property": "an insulator's gap by GW with its levels iterated, and r²SCAN's screening held", "method": {"name": "evGW₀, starting from the crystal as relaxed in r²SCAN", "program": "VASP 6.6.1; our DFT code", "as_run": ["evGW₀, by VASP on top of our DFT code's G₀W₀, on the structure that r²SCAN relaxed in our DFT code, without spin–orbit coupling or phonons. The levels in G are iterated, while the orbitals and the screening stay r²SCAN's."], "by_quantity": ["band gap, least direct gap: evGW₀"], "in_general": "The quasiparticle levels are put back into the Green's function until they reproduce themselves, while the orbitals and the screening stay r²SCAN's. That suits s and p semiconductors, and fails where r²SCAN's bands are poor. Spin–orbit coupling and phonons are left out. On nine simple solids it missed measured gaps, with phonons' effect removed, by 0.1 eV on average and 0.4 at worst. Those tests extrapolated the basis, where this calculation takes our DFT code's correction for it, and their errors needn't hold where compact d or f levels form a band edge. Our DFT code calculates the first step and VASP the further cycles. Our own scripts extrapolate the first step in k-points, apply our DFT code's correction for the incomplete basis, add the cycles' change, and interpolate onto denser bands."}, "notes": ["evGW₀, by VASP on top of our DFT code's G₀W₀, on the structure that r²SCAN relaxed in our DFT code, without spin–orbit coupling or phonons. The levels in G are iterated, while the orbitals and the screening stay r²SCAN's."], "caution": "Some of these results are doubtful; see the notes after them.", "values": {"band_gap_by_evGW₀_in_eV": 4.07, "least_direct_gap_by_evGW₀_in_eV": 4.39}, "structure": {"cell": {"a": 3.902, "c": 20.343}, "sites": [["Sr", "2a", 0, 0, 0], ["Sr", "4e", 0, 0, 0.1843], ["Ti", "4e", 0, 0, 0.4024], ["O", "2b", 0, 0, 0.5], ["O", "4e", 0, 0, 0.3064], ["O", "8g", 0, 0.5, 0.0961]], "relaxed_in": "r²SCAN", "starting_structure": "a measured one from the Crystallography Open Database"}, "notes_on_the_results": {"notes": ["Band gap by evGW₀: 4.07 eV, indirect, from the zone-boundary point k = (0.5, 0.5, 0) to Γ. The least direct gap is 4.39 eV, at Γ. Here k is in the reciprocal axes of the conventional cell.", "Between the two edge states r²SCAN gives a gap of 2.35 eV, one step of GW from it gives 3.65 and evGW₀ gives 4.07.", "One step keeps only the share Z of the correction, 0.74 at the top and 0.75 at the bottom.", "Convergence: the first step is our DFT code's, extrapolated in its k-mesh, and with that program's own correction for its incomplete basis, which VASP's cycles lack. What the cycles add to it is VASP's, on 9 k-points with the screening cut off at 100 eV. The numerical error is about ±0.26 eV, its largest part from the first step. That error's share from the basis isn't measured for this crystal, but is taken as 40% of G₀W₀'s correction for it, and at least 0.25 eV, with more for the cycles.", "The compact d levels of Ti converge very slowly with the basis in GW, so where they form a band edge, the gap rests on our DFT code's correction for that basis, and may be off by a few tenths of an eV. But its accuracy isn't established for Ti, where the error may be larger."], "on_the_method": {"caveats": ["The compact d levels of Ti converge very slowly with the basis in GW, so where they form a band edge, the gap rests on our DFT code's correction for that basis, and may be off by a few tenths of an eV. But its accuracy isn't established for Ti, where the error may be larger.", "The numerical error is about ±0.26 eV, its largest part from the first step. That error's share from the basis isn't measured for this crystal, but is taken as 40% of G₀W₀'s correction for it, and at least 0.25 eV, with more for the cycles."], "uncertainty_of_the_calculation": {"band gap": "0.26 eV"}}}, "run_times": {"this_calculation": ["Our DFT code, G₀W₀@r²SCAN quasiparticle energies with their ground state (12 atoms, 36 k-points, 400 bands, 100 eV screening cutoff): 27 s on 4 vCPUs (AMD EPYC).", "Our DFT code, G₀W₀@r²SCAN quasiparticle energies with their ground state (12 atoms, 72 k-points, 400 bands, 100 eV screening cutoff): 19 s on 16 vCPUs (AMD EPYC).", "Our DFT code, G₀W₀@r²SCAN quasiparticle energies without the basis correction, with their ground state (12 atoms, 72 k-points, 400 bands, 100 eV screening cutoff): 38 s on 4 vCPUs (Intel Xeon).", "Our DFT code, G₀W₀@r²SCAN quasiparticle energies with the basis correction, with their ground state (12 atoms, 72 k-points, 279 bands, 100 eV screening cutoff): 39 s on 4 vCPUs (Intel Xeon).", "Our DFT code, r²SCAN single point with band energies (12 atoms, 64 k-points, bands at 12 k-points): 6 s on 4 vCPUs (AMD EPYC)."]}}